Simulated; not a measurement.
{"material": "amorphous SiO₂/largely crystalline HfO₂ with an oxide layer of 50% Ba and 50% Ca", "family": "dipole layers between amorphous silica and largely crystalline hafnia", "design": {"dopant": "Ca", "codopant": "Ba", "share": 50}, "added_cations_1e14_per_cm2": {"Ba": 3.63, "Ca": 3.63}, "method": "Learned potentials made this structure. NEP89 quenched the two films, and PET-MAD relaxed them, and then, with every mass set to 25 u, melted the middle of the stack at 5000 K, held it at 3200 K for 4.5 ps, cooled it to 1400 K in 9 ps and then to 100 K, and relaxed it. r²SCAN at 500 eV (PAW, Γ point, dipole correction) then relaxed it for up to 12 steps, towards 0.12 eV/Å. Atoms tagged 0 stayed where the potentials put them, and those tagged 2 moved as one body. The undoped stacks' and crystalline oxides' values were calculated beforehand in the DFT code, with the same PAW files. A threshold shift is the vacuum step of a blank, which is the same stack with a layer of HfO₂, less this stack's.", "check_against_measurements": "This method missed its check: for six elements, differences between mean shifts were 0.32 V off, where 0.25 was allowed and predicting no change gives 0.44. That supports a large change's direction, and not its size. The other quantities are unchecked. No measured shift was compared for Ba. No measured shift was compared for Ca.", "limits": "There is no silicon channel, gate metal or fixed charge, and the layer was put at the interface by hand. The potentials have no explicit long-range electrostatics. PET-MAD's energies favour large dipoles more than r²SCAN's do, so it probably exaggerates differences between layers. The slab's free faces can set its gap. The melt's height is fixed by an assumed volume for each oxide, which the added thickness mostly repeats.", "note": "This is one small glass. Its step scatters from glass to glass by 0.6 to 1.2 V, depending on the layer, so only the mean of many is a prediction. A state's shares are as the DFT code divides it among the atoms, and another division would give other shares.", "zero_of_the_shifts": "The blank only adds HfO₂ to HfO₂, which should shift nothing, yet its vacuum step lies 0.26 ± 0.05 V from that of the stack with no layer, for an unknown cause. So the zero of these shifts is unsure by about that much, and those from the blank were mostly more negative than the measured ones.", "threshold_shift_of_all_cells_V": {"mean": -1.093, "standard_error": 0.077, "cells": 128, "mean_from_the_stack_with_no_layer": -0.828}, "r2SCAN": {"vacuum_step_hafnia_less_silica_eV": -2.109, "slab_gap_eV": 2.999, "highest_filled_state_shares": {"Si": 0.04, "O": 0.95, "Hf": 0.0, "Ca": 0.0, "Ba": 0.0}, "lowest_empty_state_shares": {"Si": 0.0, "O": 0.41, "Hf": 0.59, "Ca": 0.0, "Ba": 0.0}, "threshold_shift_V": 0.949, "largest_force_left_eV_per_angstrom": 0.1, "dopants": {"Ba": {"effective_coordination_number": 5.58, "oxygen_bond_angstrom": 2.716, "share_of_its_oxygens_on_Si": 0.47, "share_of_its_oxygens_on_Hf": 0.53}, "Ca": {"effective_coordination_number": 4.97, "oxygen_bond_angstrom": 2.345, "share_of_its_oxygens_on_Si": 0.14, "share_of_its_oxygens_on_Hf": 0.86}}, "Si_O_Si_bridges": 47, "oxygens_on_one_Si": 4, "O_O_bonds": 0}, "structure_from_the_learned_potentials": {"cell_angstrom": [10.5, 10.5, 30.0], "elements": "Si Si O O Si O Si O Si Si O O O O O O Si O O Si O O Si O O O O O Si O O O O Si O O Si Si O O Si O Si Si O O Si Si O O O O O O Si O O O O O O O Si O O Si O Si Si O O Si O O O O O O Hf O Hf O O O Hf O O O O O O O Hf O O Hf O O O Hf O Hf Hf Hf Hf O Hf O Hf Hf O Hf O O O O O Hf O O Hf Hf O O Hf Hf O O O O O O O O O Hf Hf O O O Hf O Hf Hf Ca Ca O Ca O O Ba O O Ba O O O Ba Ca Ba", "tags": "0101000011100001110111100100111111100110000111000101011000111001111011102221111221112111112212221111212212212112212121122121211112111222112111121111111111111111", "positions_angstrom": [[4.026, 0.804, 6.428], [7.704, 4.102, 11.532], [7.85, 9.579, 5.582], [8.79, 7.018, 9.771], [6.425, 9.243, 6.34], [7.815, 1.216, 8.796], [9.622, 6.257, 6.257], [5.628, 2.714, 9.075], [4.818, 6.896, 10.785], [2.307, 2.298, 11.215], [1.838, 9.35, 12.419], [0.784, 2.546, 5.737], [5.471, 4.987, 5.788], [0.204, 5.222, 5.557], [9.85, 6.064, 7.876], [6.132, 7.427, 9.955], [6.677, 1.789, 9.859], [2.436, 9.849, 9.763], [6.724, 6.075, 7.849], [7.313, 6.413, 9.381], [10.321, 4.214, 9.852], [4.728, 5.364, 10.273], [0.126, 4.369, 11.425], [9.876, 7.841, 5.91], [8.093, 5.905, 5.748], [4.617, 9.621, 12.364], [2.8, 4.302, 5.676], [1.184, 4.244, 7.75], [10.191, 7.112, 10.736], [7.209, 9.23, 12.6], [1.01, 6.433, 9.671], [1.795, 1.797, 9.722], [6.894, 4.367, 12.859], [4.488, 3.933, 9.439], [7.408, 5.022, 10.242], [3.598, 0.368, 7.962], [8.024, 10.09, 8.706], [2.104, 8.777, 10.881], [5.354, 7.131, 12.349], [4.524, 2.376, 6.272], [1.084, 0.961, 6.04], [5.212, 10.276, 5.956], [9.383, 9.387, 6.152], [8.59, 9.221, 11.752], [0.242, 5.942, 11.888], [5.793, 0.716, 10.706], [1.238, 4.073, 6.138], [2.177, 0.593, 8.75], [4.113, 4.438, 7.929], [5.694, 1.203, 13.419], [6.049, 7.687, 5.941], [3.313, 7.618, 10.837], [2.629, 0.649, 5.56], [8.29, 9.644, 10.231], [4.921, 0.72, 12.105], [6.734, 9.429, 7.942], [9.28, 9.691, 7.757], [1.032, 0.646, 7.628], [7.483, 2.566, 11.026], [1.535, 3.736, 11.932], [0.727, 0.085, 14.461], [10.432, 10.447, 5.459], [4.257, 4.004, 6.372], [9.616, 10.256, 12.518], [9.256, 3.883, 12.136], [0.774, 0.059, 12.847], [0.53, 8.494, 10.576], [0.467, 5.274, 8.77], [5.726, 8.628, 12.995], [9.206, 7.759, 12.048], [1.059, 1.411, 12.065], [6.55, 6.152, 6.255], [5.468, 9.774, 23.729], [7.934, 8.355, 22.387], [2.918, 9.898, 23.842], [3.745, 3.004, 20.042], [9.427, 9.727, 19.52], [0.122, 1.155, 21.786], [10.43, 1.06, 19.687], [10.441, 9.926, 23.885], [9.77, 1.351, 23.533], [6.966, 8.292, 18.214], [0.189, 8.212, 21.807], [3.499, 1.462, 12.005], [9.537, 4.689, 23.4], [1.225, 1.072, 18.161], [6.307, 0.884, 17.906], [1.084, 4.677, 17.934], [5.354, 4.929, 21.749], [0.167, 4.81, 21.734], [3.03, 6.556, 23.77], [7.958, 4.503, 22.216], [5.248, 1.357, 19.695], [0.534, 3.014, 23.679], [8.403, 6.381, 23.86], [6.69, 9.96, 22.159], [3.756, 1.252, 18.168], [5.443, 8.245, 21.632], [4.239, 6.618, 19.527], [10.098, 4.91, 16.434], [5.498, 1.299, 21.924], [5.299, 8.293, 19.535], [4.173, 8.238, 23.281], [1.863, 3.01, 22.153], [7.89, 10.222, 18.184], [2.686, 8.265, 21.867], [1.574, 9.961, 22.236], [8.753, 10.232, 16.419], [4.225, 1.051, 23.533], [7.748, 6.37, 18.342], [1.396, 6.46, 20.044], [9.595, 8.03, 23.437], [0.343, 6.441, 23.741], [6.271, 5.165, 17.864], [2.763, 4.803, 21.926], [6.786, 6.376, 20.201], [5.751, 1.742, 24.541], [5.156, 4.746, 19.647], [4.053, 8.701, 17.802], [8.62, 2.961, 24.241], [6.899, 6.33, 22.343], [0.016, 4.94, 19.652], [8.009, 0.871, 22.812], [6.313, 3.048, 19.619], [4.292, 4.938, 23.435], [4.107, 3.79, 16.049], [9.438, 6.764, 19.486], [2.486, 2.699, 16.311], [4.118, 9.968, 20.03], [3.449, 3.015, 23.604], [1.402, 9.985, 20.196], [8.649, 6.345, 16.433], [8.994, 4.562, 18.399], [5.522, 6.767, 23.717], [2.703, 1.147, 22.012], [1.656, 6.465, 22.172], [2.452, 2.883, 18.437], [6.677, 10.209, 20.155], [5.981, 4.294, 24.221], [0.947, 2.982, 20.027], [2.764, 10.004, 18.58], [0.677, 5.912, 15.151], [0.273, 8.223, 19.651], [6.81, 2.808, 23.302], [2.758, 6.62, 17.881], [0.091, 1.294, 16.185], [5.84, 2.963, 15.814], [7.382, 3.021, 17.588], [9.391, 3.214, 15.801], [1.343, 8.488, 18.018], [7.995, 1.978, 13.77], [5.745, 8.461, 14.578], [8.93, 1.569, 18.591], [9.774, 8.312, 14.887], [3.432, 3.329, 10.442], [3.827, 5.266, 14.844], [3.78, 4.432, 17.932], [6.368, 5.898, 14.691], [2.088, 5.544, 13.474], [4.964, 0.195, 15.708]]}, "structure_after_r2SCAN": {"cell_angstrom": [10.5, 10.5, 30.0], "elements": "Si Si O O Si O Si O Si Si O O O O O O Si O O Si O O Si O O O O O Si O O O O Si O O Si Si O O Si O Si Si O O Si Si O O O O O O Si O O O O O O O Si O O Si O Si Si O O Si O O O O O O Hf O Hf O O O Hf O O O O O O O Hf O O Hf O O O Hf O Hf Hf Hf Hf O Hf O Hf Hf O Hf O O O O O Hf O O Hf Hf O O Hf Hf O O O O O O O O O Hf Hf O O O Hf O Hf Hf Ca Ca O Ca O O Ba O O Ba O O O Ba Ca Ba", "tags": "0101000011100001110111100100111111100110000111000101011000111001111011102221111221112111112212221111212212212112212121122121211112111222112111121111111111111111", "positions_angstrom": [[4.026, 0.804, 6.428], [7.676, 4.076, 11.528], [7.85, 9.579, 5.582], [8.78, 6.981, 9.781], [6.425, 9.243, 6.34], [7.815, 1.216, 8.796], [9.622, 6.257, 6.257], [5.628, 2.714, 9.075], [4.81, 6.865, 10.748], [2.293, 2.269, 11.202], [1.858, 9.271, 12.372], [0.784, 2.546, 5.737], [5.471, 4.987, 5.788], [0.204, 5.222, 5.557], [9.85, 6.064, 7.876], [6.127, 7.406, 9.941], [6.666, 1.772, 9.842], [2.424, 9.83, 9.74], [6.724, 6.075, 7.849], [7.306, 6.384, 9.378], [10.299, 4.213, 9.838], [4.727, 5.33, 10.272], [0.094, 4.333, 11.41], [9.876, 7.841, 5.91], [8.093, 5.905, 5.748], [4.613, 9.559, 12.287], [2.8, 4.302, 5.676], [1.184, 4.244, 7.75], [10.184, 7.082, 10.726], [7.206, 9.188, 12.574], [1.026, 6.411, 9.686], [1.758, 1.777, 9.728], [6.868, 4.338, 12.856], [4.479, 3.913, 9.43], [7.39, 4.988, 10.234], [3.598, 0.368, 7.962], [8.024, 10.09, 8.706], [2.093, 8.728, 10.822], [5.338, 7.08, 12.314], [4.524, 2.376, 6.272], [1.084, 0.961, 6.04], [5.212, 10.276, 5.956], [9.383, 9.387, 6.152], [8.598, 9.193, 11.739], [0.225, 5.906, 11.884], [5.783, 0.667, 10.644], [1.238, 4.073, 6.138], [2.177, 0.593, 8.75], [4.113, 4.438, 7.929], [5.658, 1.131, 13.354], [6.049, 7.687, 5.941], [3.308, 7.58, 10.777], [2.629, 0.649, 5.56], [8.299, 9.632, 10.228], [4.905, 0.659, 12.031], [6.734, 9.429, 7.942], [9.28, 9.691, 7.757], [1.032, 0.646, 7.628], [7.443, 2.537, 11.034], [1.505, 3.69, 11.913], [0.83, -0.098, 14.432], [10.432, 10.447, 5.459], [4.257, 4.004, 6.372], [9.635, 10.206, 12.524], [9.229, 3.846, 12.119], [0.801, -0.025, 12.82], [0.507, 8.475, 10.542], [0.467, 5.274, 8.77], [5.722, 8.577, 12.934], [9.208, 7.728, 12.04], [1.078, 1.356, 12.09], [6.55, 6.152, 6.255], [5.425, 9.54, 23.55], [7.891, 8.121, 22.207], [2.875, 9.664, 23.663], [3.718, 2.795, 19.872], [9.414, 9.486, 19.284], [0.072, 0.925, 21.605], [10.39, 0.827, 19.508], [10.398, 9.691, 23.706], [9.727, 1.117, 23.353], [6.951, 8.084, 18.036], [0.142, 7.972, 21.629], [3.497, 1.422, 11.956], [9.494, 4.454, 23.22], [1.196, 0.849, 17.999], [6.275, 0.676, 17.724], [1.076, 4.442, 17.769], [5.315, 4.696, 21.569], [0.124, 4.575, 21.558], [2.986, 6.321, 23.591], [7.915, 4.269, 22.036], [5.234, 1.131, 19.508], [0.49, 2.78, 23.5], [8.36, 6.147, 23.681], [6.646, 9.725, 21.98], [3.723, 1.025, 18.016], [5.386, 8.02, 21.45], [4.216, 6.392, 19.303], [10.092, 4.761, 16.289], [5.454, 1.065, 21.744], [5.273, 8.07, 19.339], [4.13, 8.003, 23.101], [1.82, 2.776, 21.974], [7.865, 10.017, 17.987], [2.643, 8.03, 21.687], [1.531, 9.727, 22.057], [8.786, 10.078, 16.271], [4.182, 0.817, 23.354], [7.742, 6.167, 18.198], [1.374, 6.228, 19.866], [9.552, 7.796, 23.258], [0.3, 6.206, 23.562], [6.271, 4.964, 17.703], [2.72, 4.568, 21.746], [6.751, 6.178, 20.036], [5.707, 1.507, 24.362], [5.132, 4.525, 19.462], [4.039, 8.489, 17.617], [8.577, 2.726, 24.062], [6.856, 6.095, 22.164], [0.006, 4.711, 19.481], [7.966, 0.637, 22.632], [6.287, 2.827, 19.447], [4.249, 4.704, 23.255], [4.059, 3.597, 15.855], [9.416, 6.539, 19.354], [2.46, 2.47, 16.138], [4.077, 9.734, 19.859], [3.406, 2.781, 23.424], [1.37, 9.743, 20.021], [8.656, 6.205, 16.303], [8.982, 4.373, 18.224], [5.478, 6.533, 23.538], [2.66, 0.912, 21.832], [1.613, 6.231, 21.993], [2.435, 2.664, 18.27], [6.638, 9.98, 19.975], [5.938, 4.06, 24.042], [0.934, 2.75, 19.86], [2.735, 9.773, 18.41], [0.744, 5.804, 15.098], [0.257, 7.988, 19.47], [6.767, 2.574, 23.122], [2.761, 6.399, 17.604], [0.108, 1.181, 16.031], [5.801, 2.804, 15.686], [7.36, 2.826, 17.422], [9.382, 3.079, 15.652], [1.319, 8.249, 17.829], [7.939, 1.885, 13.707], [5.7, 8.408, 14.516], [8.868, 1.37, 18.486], [9.843, 8.162, 14.783], [3.413, 3.31, 10.429], [3.79, 5.198, 14.813], [3.778, 4.191, 17.747], [6.334, 5.87, 14.682], [2.128, 5.509, 13.365], [4.799, 0.08, 15.551]]}, "run_times": ["melt and quench of 2 cells with the learned potential PET-MAD, 64 runs (160 atoms): 1,966 to 6,242 s each on 4 vCPUs (AMD EPYC, Intel Xeon).", "r²SCAN relaxation, 128 runs (160 atoms): 118 to 1,112 s each on 16 vCPUs (AMD EPYC, Intel Xeon).", "HSE06 single point, 4 runs (160 atoms): 519 to 1,405 s each on 16 vCPUs (AMD EPYC, Intel Xeon)."]}